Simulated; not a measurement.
{"formula": "Sc6Mg5Ga", "space_group": "Cmmm", "property": "magnetic ground state among collinear orders", "method": {"name": "r²SCAN", "program": "dft", "known_error": "On metals with no moment on V to Ni or in an f shell in our tests, it told rightly whether a magnet has a net moment or is an antiferromagnet in 4 of 7, gave moments to 7 of 18 that have no magnetic order, and made weak magnets' moments several times too large. Its competing phases and elements may have used any of our builds. Put on one zero, their energies agreed within 0.13 meV per atom in nine of ten, but about one magnetic run in fifty ended in another state."}, "notes": ["The moments are spins alone, and a site's is that within a sphere whose radius is about 0.4 of its atom's shortest bond.", "A label such as Sc1 counts that element's sites, in the structure's order."], "caution": "Some of these results are doubtful; see the notes after them.", "values": {"magnetic_order": "ferromagnetic", "kind_of_order_is_decided_in_this_method": false, "net_moment_μB_per_formula_unit": 0.99, "magnetisation_T": 0.043, "site_moments_μB": {"Sc1": 0.15, "Sc2": 0.07}, "spin_polarisation_at_fermi_level_percent": -3, "list_of_orders": [{"order": "parallel spins (0.1 μB on Sc)", "energy_meV_per_magnetic_atom": 0}, {"order": "no moments", "energy_meV_per_magnetic_atom": 0.2}]}, "structure": {"cell": {"a": 5.013, "b": 15.08, "c": 7.08}, "sites": [["Sc", "4k", 0, 0, 0.263], ["Sc", "8n", 0, 0.3404, 0.2579], ["Mg", "2b", 0.5, 0, 0], ["Mg", "4i", 0, 0.1688, 0], ["Mg", "4j", 0, 0.1737, 0.5], ["Ga", "2c", 0.5, 0, 0.5]], "relaxed_in": "r²SCAN", "starting_structure": "a calculated one from the Alexandria database"}, "ground_state": {"method": "r²SCAN", "program": "dft", "energy_above_hull_meV_per_atom": 16}, "notes_on_the_results": {"notes": ["By their coarse meshes of k-points, the list's energies can be several meV off.", "The polarisation is averaged over about 0.1 eV, and is negative since it favours the minority spin.", "The magnetic order is undecided, since the lowest states are too close to rank with confidence. One of them has no moments, and the values are for another. DFT often gives a metal weak moments that the real one lacks, so this one's may not be real.", "No state is clearly lower than this one, of those found from eight collinear starts. The list's distances and energies, per magnetic atom, are from rougher runs with fewer k-points, on the structure relaxed from parallel spins. With the full k-points, and relaxed only where that promised a gain, the best other state lies 2.8 meV per magnetic atom higher. One rougher run, whose opposed spins are slight within the atomic spheres, ended 1.8 meV per magnetic atom below parallel spins, and isn't counted among the other states. The atoms that count as magnetic here are 1/3 of the Sc."]}}